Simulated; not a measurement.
{"formula": "Sr2InTaO6", "space_group": "C2/m", "property": "Bader charges", "method": {"name": "r²SCAN, with Bader's analysis of the density", "program": "our DFT code", "known_error": "In our tests on over 100 crystals, our DFT code's and VASP's mean charges of an element differed by 0.01 e in the median, and by about 0.3 e at most, in perchlorates, where our DFT code's match a calculation with all the electrons."}, "notes": ["A Bader charge is not an oxidation state: in a salt it's usually smaller, and in an alloy it also counts how the atoms share the space.", "Our own script averages the atoms' charges, and gives any maximum of the density on a bond between two like atoms of a non-metal or metalloid to those atoms.", "The values leave out spin–orbit coupling.", "The remaining notes are on the crystal's structure and ground state.", "In a wide-gap oxide of Ti, V, Nb, Ta, Mo or W, the gap in r²SCAN is typically 0 to 15% below the measured edge of absorption, by our tests."], "values": {"mean_charges_e": {"Sr": 1.63, "In": 1.99, "Ta": 3.0, "O": -1.38}, "mean_basin_volumes_Å3": {"Sr": 16.3, "In": 11.0, "Ta": 8.8, "O": 13.7}}, "structure": {"cell": {"a": 9.922, "b": 5.746, "c": 5.784, "beta": 125.37}, "sites": [["Sr", "4i", 0.2495, 0, 0.7411], ["In", "2a", 0, 0, 0], ["Ta", "2d", 0, 0.5, 0.5], ["O", "4i", 0.261, 0, 0.1849], ["O", "8j", 0.0415, 0.2585, 0.3029]], "relaxed_in": "r²SCAN", "starting_structure": "a calculated one from the Materials Project"}, "ground_state": {"method": "r²SCAN", "program": "our DFT code", "energy_above_hull_meV_per_atom": 0, "magnetic_order": "none"}, "run_times": {"this_property": ["Our DFT code, r²SCAN single point with Bader charges (10 atoms, 300 k-points): 15 s on 4 vCPUs (AMD EPYC)."]}}